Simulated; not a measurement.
{"formula": "Rh3Pt3Sn2", "space_group": "Pmmm", "property": "electric field gradients and quadrupole couplings", "method": {"name": "r²SCAN", "program": "dft", "known_error": "These runs use's own PAW data, which differ from the ground state's."}, "notes": ["The gradients are for atoms at rest. Vzz is the tensor's principal value of largest size. A site's number counts its element's sites in the structure's order.", "Spin–orbit coupling is left out, which can move the gradients at and beside Pt and Sn. In our tests it moved some heavy elements' by next to nothing, and Bi's in Bi₂Se₃ by over half."], "caution": "Some of these results are doubtful; see the notes after them.", "values": {"sites": {"Rh1": {"Vzz_1e21_V_per_m2": -4.57, "asymmetry": 0.21}, "Rh2": {"Vzz_1e21_V_per_m2": -3.97, "asymmetry": 0.26}, "Rh3": {"Vzz_1e21_V_per_m2": -3.67, "asymmetry": 0.02}, "Pt1": {"Vzz_1e21_V_per_m2": -14.1, "asymmetry": 0.08, "Vzz_axis": "along a"}, "Pt2": {"Vzz_1e21_V_per_m2": -13.8, "asymmetry": 0.07, "Vzz_axis": "along c"}, "Sn": {"Vzz_1e21_V_per_m2": 2.57, "asymmetry": 0.93}}}, "structure": {"cell": {"a": 3.97, "b": 4.019, "c": 7.85}, "sites": [["Rh", "1a", 0, 0, 0], ["Rh", "1c", 0, 0, 0.5], ["Rh", "1f", 0.5, 0.5, 0], ["Pt", "1h", 0.5, 0.5, 0.5], ["Pt", "2r", 0, 0.5, 0.2481], ["Sn", "2s", 0.5, 0, 0.2451]], "relaxed_in": "r²SCAN", "starting_structure": "a calculated one from the Alexandria database"}, "ground_state": {"method": "r²SCAN", "program": "dft", "energy_above_hull_meV_per_atom": 3, "magnetic_order": "none"}, "notes_on_the_results": {"notes": ["By Löwdin's projections in the DFT code, Pt1's d orbitals hold 8.97 electrons, and dxy + dx²−y² − (dxz + dyz)/2 − dz² is +0.04, with z along the axis of Vzz; Pt2's d orbitals hold 8.95 electrons, and dxy + dx²−y² − (dxz + dyz)/2 − dz² is +0.04, with z along the axis of Vzz. These counts move charge from anions to cations, so they compare only between sites with like neighbours, and to about 0.03 electron. A positive imbalance makes Vzz more positive, but uneven p orbitals, which aren't counted, often outweigh it.", "The gradient at Pt1 and Pt2 is what is left of large parts that cancel.", "At Rh1, Rh2, Rh3 and Sn, a coarser mesh of k-points may change the gradient by up to a quarter, or by 0.04 × 10²¹ V/m² where it is small.", "We haven't compared a gradient at Pt1 and Pt2 with measurement, so the known error doesn't cover it.", "Where the asymmetry is near 1, Vzz's sign and axis say little."]}, "run_times": {"this_property": ["r²SCAN single point with electric field gradients (8 atoms, 3,150 k-points): 88 s on 4 vCPUs (Intel Xeon).", "r²SCAN single point with electric field gradients on a coarser k-mesh as a check (8 atoms, 1,452 k-points): 78 s on 4 vCPUs (Intel Xeon).", "r²SCAN single point (8 atoms, 700 k-points): 32 s on 4 vCPUs (AMD EPYC).", "Together these used 13 vCPU-minutes."]}}